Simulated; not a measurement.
{"formula": "LaV3O9", "space_group": "P2_1/m", "property": "point defect", "of": {"defect": "Cr on V's site", "site": ["V", "4f", 0.4441, 0.5725, 0.3011]}, "method": {"name": "r²SCAN supercell at one k-point, searched from several starting structures in PBEsol, relaxed in VASP, given its energies by single points in our DFT code, corrected for its size, and set against HSE06's band edges", "program": "VASP 6.6.1 for the supercells' structures, with our DFT code for their energies, our DFT code for the band edges and the permittivity, and pydefect 0.10.1 for the correction", "known_error": "Twenty-nine levels of Ti to Cu, nearly all in tetrahedral semiconductors, were 0.2 eV from measured ones on average, but both in gaps of over 3.5 eV were 0.8 too high; formation energies were 0.5 eV off for Schottky and Frenkel pairs, nearly all in halides, and a like calculation of neutral oxygen vacancies was 0.8 eV off. All those tests but the oxygen vacancies' had VASP's energies for the supercells, and not our DFT code's. The cells weren't relaxed again in our DFT code, which would usually change the energies only slightly. A capture's relaxation and emission peak are more sensitive to that."}, "notes": ["Where Cr has a partly filled d or f shell, its levels are less sure, since r²SCAN misplaces such a shell.", "Only the nearest neighbours are listed, so longer bonds may be left out. In such a compound of V, HSE06's gap may be too wide as well as too narrow, and the levels' depths err with it. The edges' error also passes into the formation energies of charged states, and of those with a shallow or localised carrier.", "The remaining notes are on the crystal's structure and ground state.", "In our tests on thirteen oxides of pentavalent V, the gap in r²SCAN was from 13% narrower than the measured one to 30% wider, and more often wider."], "structure": {"cell": {"a": 4.974, "b": 9.489, "c": 7.44, "beta": 100.25}, "sites": [["La", "2e", 0.0784, 0.25, 0.0009], ["V", "2e", 0.7358, 0.25, 0.3487], ["V", "4f", 0.4441, 0.5725, 0.3011], ["O", "2e", 0.0654, 0.25, 0.3532], ["O", "2e", 0.6141, 0.25, 0.125], ["O", "2e", 0.7165, 0.25, 0.723], ["O", "4f", 0.2227, 0.0089, 0.1442], ["O", "4f", 0.2817, 0.1096, 0.7815], ["O", "4f", 0.3883, 0.5926, 0.5598]], "relaxed_in": "r²SCAN", "starting_structure": "a calculated one from the Materials Project"}, "values": {"host_band_gap_eV": 4.2, "stable_charges": [1, 0, -1], "transition_levels": [{"charges": "+1/0", "above_valence_band_eV": 2.05, "below_conduction_band_eV": 2.15}, {"charges": "0/-1", "above_valence_band_eV": 3.15, "below_conduction_band_eV": 1.05}], "formation_energy_with_fermi_level_at_valence_band_top_eV": {"+1": -0.65, "0": 1.4, "-1": 4.55}, "formation_energy_with_fermi_level_in_mid_gap_eV": 1.4, "growth_for_these_energies": {"favours_the_defect": "most", "chemical_potentials_from_elements_at_0_K_eV": {"Cr": -4.88, "V": -5.92}, "in_equilibrium_with": ["the phases into which the crystal would decompose, in its place", "O₂ gas at 1000 K and 1 bar", "solid LaVO₄ from the Materials Project", "solid Cr₂V₄O₁₃ from the Materials Project"]}, "unpaired_electrons": {"+1": 0, "0": 1, "-1": 2}, "capture_of_a_carrier": {"charge_before": 1, "captures": "electron", "zero_phonon_line_eV": 2.15, "relaxation_energy_eV": 0.85, "mean_phonon_energy_meV": 76, "huang_rhys_factor": 11.2, "classical_barrier_to_nonradiative_capture_eV": 0.5, "emission_peak_if_radiative_eV": 1.3, "emission_width_at_300_K_eV": 0.63}}, "ground_state": {"method": "r²SCAN", "program": "our DFT code", "energy_above_hull_meV_per_atom": 14, "magnetic_order": "none"}, "notes_on_the_results": {"notes": ["Charges from +1 to −1 were calculated, in a supercell of 78 atoms whose images lie 9.5 Å apart. There, at one mean-value k-point, away from Γ, VASP relaxed 14 defect structures with PBEsol, and then, with r²SCAN, the best at each charge that the defect held. A relaxation stops, often at its first step in the second functional, once it is predicted to gain under 4 meV more in the first or 8 meV in the second, and that gain is counted. One that runs out of steps may have up to 50 meV left. The size correction (after Kumagai and Oba) uses a static permittivity of 10 to 20 by axis. Of two sites it is on the one that is lowest at a charge of +1, by 0.03 eV in PBEsol. Its other charges were started only there, and on another site its levels may differ.", "Aligned by the mean electrostatic potential, HSE06's valence-band top lies 0.69 eV below r²SCAN's, and its conduction-band bottom 0.62 eV above r²SCAN's, whose gap is 2.89 eV with the supercell's settings. Unless it is said below, a deep level stays put while those edges move, so its depth changes by that edge's shift.", "The formation energies and levels are from single points in our DFT code with r²SCAN, at the same k-point, on the structures that VASP relaxed: the perfect cell's and the defect's at charges of +1, 0 and −1. The elements' energies are our DFT code's too, as the chemical potentials are. The structures, the spins, the orbitals that decide which states count and the relaxation that follows a capture are VASP's. So are r²SCAN's own gap and band edges above, and the energy by which the perfect crystal traps a carrier, which therefore compares only roughly with the energies here.", "At a charge of +1, it has 5 O at 1.59 to 1.94 Å, where V had 5 O at 1.63 to 2.00 Å. At a charge of 0, with one unpaired electron and 85% of the atoms' spin on one Cr, it has 5 O at 1.62 to 1.97 Å, where V had 5 O at 1.63 to 2.00 Å. At a charge of −1, with two unpaired electrons and 89% of the atoms' spin on one Cr, it has 5 O at 1.69 to 2.00 Å, where V had 5 O at 1.63 to 2.00 Å.", "These energies put the crystal 15 meV per atom above its competing phases of other formulas, which is within the functional's error, so it is taken as level with them, which narrows the chemical potentials' range or fixes them.", "At a charge of +1 the defect can capture an electron from the conduction-band bottom, which frees 2.15 eV. The atoms then move, by 2.4 amu^½ Å in mass-weighted distance, and give 0.85 eV to phonons, so the emission peaks at 1.30 eV. Of that relaxation, 0.29 eV is the correction for the cell's size, mostly for the ions' polarisation beyond it. The motion and its forces are only those within the cell. By the forces that set off that motion, the phonons' mean energy is 76 meV, and so the Huang–Rhys factor is 11. That makes the band 0.60 eV wide at half its height in the cold, and 0.63 eV at 300 K. The two states' parabolas cross 0.50 eV up, which is the classical barrier to capture without light. Any error in HSE06's gap passes into these energies. Stiff modes rule the phonons' mean energy, so the Huang–Rhys factor is a lower bound. This isn't the light of a transition within Cr's own d or f shells, which wasn't calculated. The electron is taken from its band's edge, though by this method it first traps itself in this crystal, by 0.50 eV, which would lower the zero-phonon line by as much. In our tests in GaN, this method's emission peaks were 0.15 to 0.9 eV too low.", "O₂ is taken as no richer than at 1000 K and 1 bar, and all else is at 0 K. With the Fermi level less than 0.65 eV above the valence-band top its energy is below zero, so it would form until it had pushed the Fermi level back."]}, "run_times": {"this_property": ["Our DFT code, r²SCAN single point, 5 runs: from 10 s (26 atoms, 24 k-points) to 2.8 min (78 atoms, 1 k-point, charged cell) on 4 vCPUs, summing to 5.8 min.", "Our DFT code, HSE06 single point with band energies (26 atoms, 24 k-points, bands at 3 k-points): 2.2 min on 16 vCPUs (AMD EPYC).", "Our DFT code, r²SCAN single point with band energies (26 atoms, 63 k-points, bands at 4 k-points): 9 s on 16 vCPUs (AMD EPYC).", "Our DFT code, r²SCAN DFPT Γ-point phonons, permittivity and Born charges with their ground state (26 atoms, 48 k-points, further k-points of its own for the field's response): 98 s on 16 vCPUs (AMD EPYC).", "pydefect, finite-size charge corrections, 13 runs: 1 to 3 s each on 4 vCPUs (AMD EPYC), summing to 26 s.", "Its runs, timed or not, include those on the perfect crystal, and any on an element, but not those behind its hull of competing phases."]}}